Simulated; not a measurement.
{"formula": "Nb4Fe2N", "space_group": "Fd-3m", "property": "magnetic ground state among collinear orders", "method": {"name": "r²SCAN", "program": "dft", "known_error": "On metals of V to Ni other than oxides and halides in our tests, it told rightly whether a magnet has a net moment or is an antiferromagnet in 82 of 96, made strong magnets' net moments 14% too large on average, and gave moments to 13 of 22 that have no magnetic order. Its competing phases and elements may have used one too. Put on one zero, their energies agreed within 0.13 meV per atom in nine of ten, but about one magnetic run in fifty ended in another state."}, "notes": ["The moments are spins alone, and a site's is that within a sphere whose radius is about 0.4 of its atom's shortest bond.", "A label such as Nb1 counts that element's sites, in the structure's order.", "Moments that are too large can reverse the polarisation's sign, as they do in iron.", "In our tests r²SCAN made most magnetic metals' net moments too large, a few by over half. A weak moment can be several times too large, and even a large one may not be real."], "caution": "Some of these results are doubtful; see the notes after them.", "structure": {"origin_choice": 2, "cell": {"a": 11.687}, "sites": [["Nb", "16c", 0, 0, 0], ["Nb", "48f", 0.4403, 0.125, 0.125], ["Fe", "32e", 0.2065, 0.2065, 0.2065], ["N", "16d", 0.5, 0.5, 0.5]], "relaxed_in": "r²SCAN", "starting_structure": "a calculated one from the Materials Project"}, "values": {"magnetic_order": "ferromagnetic", "kind_of_order_is_decided_in_this_method": true, "net_moment_μB_per_formula_unit": 4.82, "magnetisation_T": 0.56, "site_moments_μB": {"Nb1": -0.29, "Nb2": 0.07, "Fe": 2.53}, "spin_polarisation_at_fermi_level_percent": -49, "list_of_orders": [{"order": "parallel spins", "energy_meV_per_magnetic_atom": 0}, {"order": "spins opposed in none of the Fe–Fe pairs at 2.69 Å and half at 4.26 Å", "energy_meV_per_magnetic_atom": 73}, {"order": "spins opposed in none of the Fe–Fe pairs at 2.69 Å and all at 4.26 Å", "energy_meV_per_magnetic_atom": 107}, {"order": "spins opposed in 2/3 of the Fe–Fe pairs at 2.69 Å and 2/3 at 4.26 Å", "energy_meV_per_magnetic_atom": 174}]}, "ground_state": {"method": "r²SCAN", "program": "dft", "energy_above_hull_meV_per_atom": 0}, "notes_on_the_results": {"notes": ["By their coarse meshes of k-points, the list's energies can be several meV off.", "The polarisation is averaged over about 0.1 eV, and is negative since it favours the minority spin.", "The opposed moments on Nb are too small to count in the order's name, and over 0.5 μB they would make it ferrimagnetic.", "This is the lowest state found from 11 collinear starts. The list's distances and energies, per Fe, are from rougher runs with fewer k-points, on the structure relaxed from parallel spins. With the two compared states relaxed and with the full k-points, the best other state lies 66 meV per Fe higher. The list leaves out further states, from +195 up."]}}